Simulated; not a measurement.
{"material": "amorphous Al₅₆Ti₃₈Si₆ oxide", "family": "amorphous high-κ oxides", "design": {"base": "Al", "second": "Ti", "second_percent": 38, "third": "Si", "third_percent": 6, "fourth": null, "fourth_percent": 0, "nitrogen": 0}, "nominal_atomic_percent": {"Al": 20.59, "O": 63.24, "Si": 2.21, "Ti": 13.97}, "method": "One cell of this glass, which learned potentials quenched from the melt and DFT then relaxed. One cell's values scatter about the glass's. Springs kept the hot anions from pairing. So fast a quench leaves more disorder than a real glass has, and the composition may really crystallise or unmix. VASP then calculated the cells in r²SCAN+rVV10 at one k-point, without spin. A cell counts as relaxed if no force is over 0.15 eV/Å. A learned potential proposes how the ions follow a strain or a field, and directions in which it slides are pinned. That can leave one cell's modulus a fifth too high. The moduli are Voigt's averages, an upper bound. Neighbours are counted within 1.32 times the cation's usual distance to its three nearest anions, and their means are over the cations. The mean bond length averages each kind of bond's median. The formation energy is from the elements' crystals and molecules, whose runs had their own cutoff and k-meshes, with no correction. The electrons' responses are plain r²SCAN's. The spectrum is of independent electrons on a finer mesh, with the empty bands raised by HSE06's shift. Tauc's line is fitted where α is 30,000 to 200,000 per cm, and no gap is given where it ends well below the cells' lowest transitions. The index is at 633 nm, from ε∞ in a finite field, with that spectrum's dispersion.", "check_against_measurements": {"summary": "Against measurements on dense films and bulk glasses of oxides and oxynitrides, this method's mean error, and its root-mean-square error in a change, were: density 1% low and 5% (45 cases); Young's modulus 18% low and 21% (29 cases); index 1% high and 3% (34 cases); dielectric constant κ 3% low and 37% (76 cases); Tauc gap 13% low and 23% (31 cases, and 1 with no value). Over amorphous materials of all sorts, they were 1% high and 2% for 50 bond lengths, and 1% high and 13% for 53 coordination numbers. No formation energy or thermal conductivity was compared.", "properties": {"density": {"bar": "met", "least_change_taken_as_resolved": "12%"}, "Young's modulus": {"bar": "missed, with an error in a change of 21% (23% among films), against a bar of 11% and 64% for predicting no change", "least_change_taken_as_resolved": "26%"}, "refractive index": {"bar": "missed, with an error in a change of 4.1% among films, against a bar of 3.5% and 19% for predicting no change", "least_change_taken_as_resolved": "7%"}, "dielectric constant κ": {"bar": "missed, with an error in a change of 37% (45% among films), against a bar of 15% and 90% for predicting no change", "least_change_taken_as_resolved": "57%"}, "Tauc gap": {"bar": "missed, with an error in a change of 23%, against a bar of 9% and 39% for predicting no change", "least_change_taken_as_resolved": "26%"}, "mean bond length": {"bar": "missed, with an error in a change of 2.7% among films, against a bar of 2% and 22% for predicting no change", "least_change_taken_as_resolved": "4%"}, "mean coordination number": {"bar": "missed, with an error in a change of 13% (15% among films), against a bar of 10% and 69% for predicting no change", "least_change_taken_as_resolved": "17%"}}}, "atoms_in_the_cell": {"Al": 20, "O": 62, "Si": 3, "Ti": 13}, "density_g_per_cm3": 3.352, "youngs_modulus_gpa": 118.813, "mean_coordination": 4.75, "mean_bond_length_angstrom": 1.847, "formation_energy_ev_per_atom": -3.209, "static_dielectric_constant": 13.204, "refractive_index": 1.945, "tauc_gap_ev": 4.101, "bulk_modulus_gpa": 111.37, "shear_modulus_gpa": 44.93, "electronic_dielectric_constant": 3.641, "hse06_gap_between_levels_at_gamma_ev": 4.062, "failures": [], "structure_from_the_learned_potential": {"cubic_cell_side_angstrom": 10.364, "positions_angstrom": {"Al": [[9.637, 4.383, 4.527], [10.077, 5.982, 2.403], [8.809, 7.187, 8.183], [6.255, 4.716, 1.694], [8.625, 1.731, 4.424], [1.456, 6.091, 0.193], [5.055, 7.722, 2.377], [0.905, 0.431, 0.321], [0.966, 0.572, 3.367], [4.124, 8.832, 6.868], [4.803, 2.436, 8.093], [2.296, 8.057, 4.417], [2.634, 0.712, 8.416], [3.767, 0.157, 4.064], [3.96, 0.971, 0.791], [9.086, 4.789, 10.066], [10.174, 1.298, 7.721], [2.363, 4.982, 4.085], [9.802, 2.773, 1.786], [0.995, 8.723, 7.154]], "O": [[6.294, 8.729, 3.122], [7.56, 1.324, 3.096], [8.172, 3.32, 5.29], [2.542, 10.133, 0.448], [10.283, 6.121, 9.725], [6.677, 6.287, 4.95], [2.323, 1.244, 4.445], [3.989, 7.095, 7.328], [0.59, 2.048, 6.342], [9.886, 4.819, 6.275], [8.616, 2.051, 7.745], [3.523, 9.144, 5.181], [6.305, 2.74, 9.196], [8.721, 2.198, 0.499], [4.241, 0.026, 2.387], [9.899, 0.4, 4.352], [1.016, 1.147, 9.059], [2.656, 6.397, 5.154], [3.074, 1.793, 7.029], [4.019, 1.301, 9.289], [6.359, 3.961, 3.289], [1.73, 9.369, 3.035], [5.605, 6.364, 9.374], [8.052, 8.281, 6.982], [7.616, 9.98, 1.124], [8.224, 5.518, 8.454], [10.109, 9.951, 7.283], [4.507, 4.22, 8.113], [4.9, 4.288, 0.689], [0.823, 8.557, 5.402], [0.671, 5.227, 3.725], [8.65, 8.264, 4.338], [4.671, 4.592, 5.464], [1.163, 6.942, 1.724], [0.561, 1.347, 1.796], [6.753, 4.312, 7.091], [3.401, 7.629, 2.969], [3.301, 4.642, 2.712], [3.132, 2.384, 1.335], [2.547, 9.451, 7.665], [6.17, 6.401, 2.223], [4.969, 8.968, 8.665], [8.868, 7.273, 1.855], [9.969, 3.853, 8.729], [7.81, 0.498, 5.591], [0.137, 7.25, 7.612], [9.932, 4.489, 1.303], [8.672, 5.533, 3.543], [9.789, 2.859, 3.545], [5.762, 9.538, 6.515], [5.775, 1.255, 0.973], [2.427, 7.431, 9.954], [2.324, 4.64, 0.248], [4.401, 8.172, 0.814], [7.401, 4.665, 0.304], [7.341, 0.205, 8.828], [7.94, 8.032, 9.476], [2.319, 3.761, 5.361], [10.328, 9.342, 0.316], [5.73, 1.803, 6.761], [5.397, 0.73, 4.438], [2.101, 5.077, 7.761]], "Si": [[6.196, 0.609, 5.85], [2.081, 2.257, 5.809], [3.394, 3.967, 1.249]], "Ti": [[7.228, 1.479, 10.192], [2.484, 8.392, 1.443], [7.513, 7.021, 3.551], [6.833, 9.063, 8.186], [6.399, 4.468, 5.009], [0.406, 5.31, 7.863], [3.574, 5.406, 6.661], [6.335, 0.216, 2.531], [6.218, 4.687, 8.958], [8.499, 3.744, 7.219], [4.247, 7.482, 9.426], [8.726, 8.654, 0.692], [9.282, 9.367, 5.501]]}}, "structure_relaxed_by_dft": {"cubic_cell_side_angstrom": 10.35, "positions_angstrom": {"Al": [[9.604, 4.376, 4.51], [10.038, 5.997, 2.414], [8.908, 7.131, 8.367], [6.223, 4.706, 1.692], [8.635, 1.708, 4.422], [1.386, 6.132, 0.155], [5.047, 7.711, 2.344], [0.927, 0.451, 0.311], [0.965, 0.56, 3.356], [4.141, 8.821, 6.845], [4.813, 2.446, 8.085], [2.302, 8.051, 4.4], [2.647, 0.736, 8.369], [3.786, 0.172, 4.07], [3.968, 1.002, 0.776], [9.061, 4.733, 10.06], [10.158, 1.282, 7.722], [2.334, 4.993, 4.058], [9.807, 2.777, 1.783], [1.025, 8.694, 7.144]], "O": [[6.287, 8.723, 3.083], [7.548, 1.354, 3.103], [8.166, 3.29, 5.281], [2.556, 10.127, 0.464], [10.16, 6.173, 9.695], [6.597, 6.247, 4.94], [2.316, 1.229, 4.431], [3.974, 7.087, 7.297], [0.567, 2.023, 6.327], [9.849, 4.802, 6.249], [8.602, 2.046, 7.797], [3.534, 9.136, 5.166], [6.308, 2.761, 9.186], [8.743, 2.247, 0.465], [4.253, 0.087, 2.385], [9.882, 0.361, 4.326], [1.036, 1.157, 9.036], [2.675, 6.39, 5.129], [3.071, 1.821, 6.993], [4.024, 1.307, 9.263], [6.304, 3.915, 3.262], [1.723, 9.348, 3.021], [5.645, 6.424, 9.301], [8.1, 8.203, 7.123], [7.643, 10.028, 1.147], [8.178, 5.461, 8.46], [10.114, 9.918, 7.292], [4.517, 4.232, 8.099], [4.869, 4.345, 0.65], [0.831, 8.542, 5.392], [0.638, 5.274, 3.743], [8.581, 8.205, 4.455], [4.636, 4.512, 5.435], [1.13, 6.951, 1.699], [0.568, 1.345, 1.792], [6.734, 4.294, 7.05], [3.396, 7.634, 2.948], [3.235, 4.663, 2.659], [3.106, 2.419, 1.261], [2.56, 9.459, 7.629], [6.151, 6.387, 2.218], [4.927, 8.965, 8.657], [8.865, 7.328, 1.956], [10.001, 3.868, 8.712], [7.841, 0.481, 5.615], [0.203, 7.209, 7.603], [9.94, 4.504, 1.298], [8.61, 5.495, 3.529], [9.801, 2.85, 3.546], [5.811, 9.448, 6.515], [5.786, 1.261, 0.937], [2.379, 7.451, 9.89], [2.288, 4.695, 0.18], [4.37, 8.147, 0.789], [7.382, 4.67, 0.325], [7.318, 0.142, 8.849], [7.938, 7.981, 9.593], [2.263, 3.75, 5.298], [10.334, 9.345, 0.311], [5.74, 1.74, 6.798], [5.423, 0.699, 4.465], [2.125, 5.014, 7.705]], "Si": [[6.222, 0.555, 5.88], [2.058, 2.252, 5.777], [3.352, 4.007, 1.186]], "Ti": [[7.243, 1.489, 10.143], [2.464, 8.393, 1.43], [7.476, 7.009, 3.57], [6.833, 8.943, 8.255], [6.366, 4.423, 4.982], [0.432, 5.277, 7.788], [3.589, 5.392, 6.633], [6.328, 0.241, 2.525], [6.219, 4.717, 8.949], [8.471, 3.729, 7.209], [4.212, 7.47, 9.388], [8.734, 8.685, 0.765], [9.277, 9.348, 5.533]]}}, "run_times": ["melt and quench on the learned potential PET-MAD-S 1.6 (with VASP's single points, to correct its pressure), 6 runs (98 to 103 atoms): 8,759 to 9,014 s each on 4 vCPUs (AMD EPYC).", "r²SCAN+rVV10 relaxation in VASP, 6 runs (98 to 103 atoms): 699 to 3,968 s each on 16 vCPUs (AMD EPYC, Intel Xeon).", "r²SCAN response to a field in VASP, 4 runs (98 atoms): 672 to 1,204 s each on 16 vCPUs (AMD EPYC, Intel Xeon).", "r²SCAN+rVV10 force constants in VASP, 4 runs (98 atoms): 483 to 634 s each on 16 vCPUs (AMD EPYC, Intel Xeon).", "r²SCAN+rVV10 elastic constants in VASP, 6 runs (98 to 103 atoms): 1,210 to 3,445 s each on 16 vCPUs (AMD EPYC).", "HSE06 levels in VASP, 4 runs (98 atoms): 116 to 221 s each on 16 vCPUs (AMD EPYC, Intel Xeon).", "r²SCAN optical spectrum in VASP, 4 runs (98 atoms): 561 to 776 s each on 16 vCPUs (AMD EPYC, Intel Xeon)."]}